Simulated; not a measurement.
{"material": "amorphous W₆₄Ni₃₆", "nominal_atomic_percent": {"Ni": 36.0, "W": 64.0}, "how_its_cells_were_made": "The learned potential PET-MAD-S 1.6 cooled 6 melts of about 100 atoms (starting temperature 2500 to 2900 K) at 20 to 22 K/ps, with its pressure corrected to DFT's, to 45% of their starting temperature, and then to 300 K in a few ps. VASP, in r²SCAN at one k-point, without spin, then relaxed each glass's atoms and volume at 0 K. So fast a quench leaves more disorder than a real glass has, and the composition may really crystallise or unmix.", "cell": "Number 4 of 5. One cell's values scatter about the glass's.", "atoms_in_the_cell": {"Ni": 36, "W": 64}, "structure": {"method": "A learned potential's quench, relaxed in r²SCAN by VASP.", "cubic_cell_side_angstrom": 11.239, "positions_angstrom": {"Ni": [[1.55, 4.41, 1.11], [5.05, 9.95, 7.7], [6.78, 5.78, 2.12], [6.42, 0.17, 6.52], [5.47, 7.73, 5.56], [1.6, 6.37, 8.65], [10.33, 6.94, 3.84], [6.88, 5.43, 9.22], [3.29, 6.96, 4.25], [10.59, 6.98, 8.12], [7.23, 6.03, 6.24], [9.63, 2.41, 8.17], [2.29, 9.31, 0.28], [7.16, 2.83, 7.66], [5.07, 10.22, 1.28], [1.41, 4.27, 9.97], [1.4, 10.84, 5.51], [10.87, 4.72, 4.7], [3.26, 2.69, 1.86], [2.98, 0.33, 0.88], [2.75, 7.79, 2.08], [3.53, 3.8, 10.98], [4.43, 0.91, 2.73], [9.83, 9.13, 3.02], [5.73, 9.83, 4.37], [4.42, 8.24, 0.11], [6.17, 1.21, 4.48], [3.57, 4.55, 3.26], [10.59, 0.01, 4.2], [9.68, 9.52, 0.24], [5.28, 3.37, 9.27], [3.96, 2.54, 4.45], [9.53, 6.37, 6.06], [8.38, 5.06, 0.06], [8.24, 7.35, 7.97], [5.78, 0.88, 8.89]], "W": [[10.87, 0.15, 7.23], [6.42, 6.98, 0.0], [7.38, 9.14, 1.62], [2.97, 4.09, 8.1], [3.32, 1.78, 9.42], [0.49, 10.64, 1.56], [10.1, 0.7, 10.52], [3.32, 8.94, 5.89], [0.25, 7.81, 1.5], [5.24, 1.69, 0.28], [4.22, 5.83, 1.46], [0.8, 6.82, 5.79], [0.79, 2.1, 8.6], [4.78, 2.18, 6.98], [1.33, 5.99, 3.06], [5.55, 5.63, 4.28], [1.25, 10.83, 9.86], [4.04, 0.13, 5.29], [10.84, 5.84, 10.55], [10.87, 2.04, 2.01], [9.01, 3.95, 6.23], [8.81, 7.53, 10.28], [8.94, 7.01, 1.65], [5.36, 4.83, 7.21], [9.73, 9.56, 8.76], [8.08, 10.51, 4.32], [4.26, 5.89, 9.69], [7.72, 2.67, 9.97], [4.31, 10.57, 10.19], [8.76, 2.43, 3.68], [9.2, 0.03, 1.95], [1.0, 8.87, 3.99], [10.04, 9.06, 5.73], [10.28, 4.74, 1.98], [8.15, 0.29, 8.36], [6.01, 4.26, 0.19], [7.49, 9.18, 6.56], [8.35, 5.11, 3.87], [5.29, 7.94, 2.75], [2.25, 6.66, 11.15], [5.74, 7.47, 8.01], [1.11, 8.89, 7.45], [3.29, 9.92, 3.09], [7.42, 0.18, 10.97], [0.26, 4.48, 7.34], [8.2, 2.7, 1.19], [1.89, 0.85, 3.41], [6.72, 9.24, 9.67], [10.39, 3.31, 10.62], [1.35, 3.32, 3.45], [2.35, 4.65, 5.42], [9.12, 4.96, 8.67], [2.25, 2.09, 6.35], [7.78, 7.77, 4.13], [2.74, 11.06, 7.73], [5.87, 3.31, 2.71], [11.14, 2.2, 5.5], [3.24, 8.46, 8.99], [3.35, 6.53, 6.87], [1.45, 2.02, 0.14], [6.74, 0.58, 2.27], [6.55, 3.44, 5.26], [0.43, 8.31, 10.05], [8.58, 1.27, 5.97]]}}, "density": {"method": "The volume that VASP's r²SCAN gave after the learned potential's quench.", "known_error": "Against 31 measured amorphous metals it was 3% high on average, and its root-mean-square error in a change was 9%.", "g_per_cm3": 16.2}, "resistivity": {"method": "Calculated by the Kubo–Greenwood formula, in r²SCAN without spin, by our plane-wave PAW DFT code, at 500 eV on a shifted 3×3×3 mesh. The formula's delta function is broadened to a half-width of 0.1 eV at 1/e of its height. The conductivity is averaged over the axes. The structure is VASP's relaxed one, with no thermal motion, so the temperature enters only by the Fermi function. Spin–orbit coupling, localisation beyond the cell, and a real sample's impurities, voids and surfaces are left out.", "known_error": "It narrowly missed our bar on 93 measured amorphous metals with under 40% of Mn, Fe and Co. It was about 10% low on average, and the root-mean-square error of the logarithm was 26% (32% among films), against 53% for one constant. By a split made afterwards, the 71 that are based on transition metals give 21% against 28%, with 83% of clearly different pairs in the right order, where our bar is 85%. All ten that measure over 300 µΩ cm came out at 0.4 to 0.7 of that. Only one of the 93 held nitrogen, and none was a boride or phosphide of an early transition metal.", "at_300_k_microohm_cm": 130.0, "at_other_broadenings_microohm_cm": {"0.05 eV": 142.0, "0.2 eV": 129.0, "0.4 eV": 126.0}, "notes_on_the_results": {"cautions": ["Among the checked alloys that were calculated at 100 to 200 µΩ cm, one constant did as well as this method (22%), so a small difference from another such alloy may not be real."]}}, "density_of_states": {"method": "Our sums over the same levels, in r²SCAN without spin, by our plane-wave PAW DFT code, each broadened by exp(−x²/s²) with s = 0.15 eV, and counting both spins.", "known_error": "It wasn't checked against measurements. A measured Sommerfeld coefficient is larger than the bare one, by the electrons' coupling to vibrations and spins.", "at_the_fermi_level_per_ev_and_atom": 0.77}, "run_times": ["r²SCAN ground state and Kubo–Greenwood sums in our DFT code (100 atoms): 284 s on 16 vCPUs (AMD EPYC)."]}